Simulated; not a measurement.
{"formula": "Dy2OS2", "space_group": "Pnma", "property": "point defect", "of": {"defect": "Cl on S's site", "site": ["S", "4c", 0.3187, 0.25, 0.5454]}, "method": {"name": "HSE06 supercell at one k-point, with the atoms held where r²SCAN left them after a search in PBEsol, and corrected for its size", "program": "VASP 6.6.1, with our DFT code for the band gap and the permittivities, and pydefect 0.10.1 for the correction"}, "notes": ["Charges from +1 to −1 were calculated, in a supercell of 80 atoms whose images lie 10.1 Å apart. There, at one mean-value k-point, away from Γ, VASP relaxed eleven defect structures with PBEsol, and then, with r²SCAN, the best at each charge that the defect held. A relaxation stops, often at its first step in the second functional, once it is predicted to gain under 4 meV more in the first or 8 meV in the second, and that gain is counted. One that runs out of steps may have up to 50 meV left. The size correction (after Kumagai and Oba) uses a static permittivity of 15.3 to 18.1 by axis. Of two sites it is on the one that is lowest at a charge of +1, by 0.01 eV in PBEsol. Its other charges were started only there, and on another site its levels may differ.", "Only the nearest neighbours are listed, so longer bonds may be left out.", "The remaining notes are on the crystal's structure and ground state.", "Dy is calculated as trivalent, with its 4f electrons held in the core, so their moment and levels are left out. Its PAW file is pslibrary's, regenerated with an added f projector that was set by agreement with VASP.", "The gap in r²SCAN is usually too narrow, but the 4f levels that are left out, above all Pr's and Tb's, can really lie inside a wide gap, and make the real one narrower still."], "caution": "Some of these results are doubtful; see the notes after them.", "structure": {"cell": {"a": 15.536, "b": 3.796, "c": 6.727}, "sites": [["Dy", "4c", 0.0408, 0.25, 0.2054], ["Dy", "4c", 0.1645, 0.25, 0.7557], ["O", "4c", 0.0307, 0.25, 0.8689], ["S", "4c", 0.3187, 0.25, 0.5454], ["S", "4c", 0.4004, 0.25, 0.0133]], "relaxed_in": "r²SCAN", "starting_structure": "a measured one from the Crystallography Open Database"}, "values": {"host_band_gap_eV": 3.13, "stable_charges": [1, 0], "further_charges_may_be_stable": true, "transition_levels": [{"charges": "+1/0", "above_valence_band_eV": 3.1, "below_conduction_band_eV": 0.03, "kind": "shallow donor"}]}, "ground_state": {"method": "r²SCAN", "program": "our DFT code", "energy_above_hull_meV_per_atom": 12, "magnetic_order_without_4f_moments": "none"}, "notes_on_the_results": {"notes": ["VASP then ran HSE06 on two of the defect's structures and on the perfect cell, with the atoms held. Those are the states that were stable in r²SCAN or might become so, and the hybrid hasn't tested any other charge. The valence-band top is the perfect cell's highest level, moved by r²SCAN's step from its k-point to the true top, and the gap of 3.1 eV is HSE06's by our DFT code. The 4f electrons of Dy are held in the core, so any band edge, level or trapping that they would bring is left out.", "As the Fermi level rises through the gap, the defect's charge goes from +1 to 0. (+1/0) is shallow: no deeper state of its electron was found, and a hydrogen-like model with a calculated band mass of 0.5 free-electron masses binds it by roughly 0.025 eV. No negative state was found to be stable in the gap (but no starting structure put a second electron into the first one's distortion).", "Counting from the valence-band top, the study from r²SCAN's energies, in the same gap, has (+1/0) at 3.08 eV. That study's energy at a charge of 0 isn't plain r²SCAN's, whose self-interaction tends to spread a carrier. The trapped electron's energy is taken from its orbital, as calculated in the same structure without that carrier. Not all of that study's levels are settled.", "At a charge of +1, it has 5 Dy at 2.81 to 3.27 Å and 2 O at 3.26 Å, where S had 5 Dy at 2.73 to 3.09 Å and 2 O at 3.24 Å.", "At a charge of −1 the extra electrons spread widely from each of the search's usual starting structures that settled in PBEsol, whose conduction band lies too low. So four distorted starting structures were relaxed again at a k-point where that band lies 0.08 eV higher. None gave a settled structure with those electrons localised in the gap. A DX centre isn't ruled out.", "A shallow level's depth isn't the hybrid's own, since the model takes its mass and permittivity from the study in r²SCAN. HSE06 often makes so wide a gap too narrow, by a few tenths of an eV or, in the widest, by over 2 eV, so levels may lie further from one edge or both than is given, and one just inside the true gap may be missed.", "Another form of this crystal is 3 meV per atom lower, so this one may be unstable to a distortion that this supercell can't hold."], "on_the_method": {"known_error": "Twenty donors' levels were 0.13 eV from measured ones on average, but the eight deeper than 0.1 eV were 0.3 off and the worst 1.2."}}, "run_times": {"this_property": ["Our DFT code, r²SCAN single point (20 atoms, 24 k-points): 19 s on 4 vCPUs (Intel Xeon).", "Our DFT code, HSE06 single point (20 atoms, 24 k-points): 2.0 min on 16 vCPUs (AMD EPYC).", "Our DFT code, r²SCAN single point with band energies (20 atoms, 64 k-points, bands at 4 k-points): 28 s on 4 vCPUs (Intel Xeon).", "Our DFT code, r²SCAN DFPT Γ-point phonons, permittivity and Born charges with their ground state (20 atoms, 40 k-points, 384-point k-mesh for the field's response in a reduced basis): 12 min on 16 vCPUs (AMD EPYC).", "pydefect, finite-size charge corrections, 18 runs: 1 to 5 s each on 4 vCPUs, summing to 43 s.", "Its runs, timed or not, include those on the perfect crystal, and the semilocal search for the defect's structures."]}}